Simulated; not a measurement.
{"formula": "Lu6Ge4O17", "space_group": "P2/c", "property": "vacancy", "of": {"defect": "Lu vacancy", "site": ["Lu", "4g", 0.4515, 0.2533, 0.0256], "charge": 0}, "method": {"name": "r²SCAN supercell, relaxed in a fixed cell", "program": "dft", "known_error": "In 25 pure metals the vacancy's energy was 0.3 eV from the measured one on average and up to 1.1 eV off, and five vacancies other than O's in compounds with a gap were 0.2 to 1.1 eV too low; no alloy or metallic compound was checked, and of magnetic compounds only two oxides, whose O vacancies were 0.3 and 0.9 eV too high."}, "notes": ["It is in a supercell of 108 atoms that repeats every 12.0 Å.", "In the compound the chemical potential of Lu is at most its element's, and wherever it is lower, the vacancy costs less by as much.", "Only the neutral defect was calculated, though in a crystal with a gap a charged one may cost less.", "An element's sites are numbered in the order in which the structure lists them.", "The remaining notes are on the crystal's structure and ground state.", "The gap in r²SCAN is typically 20 to 30% too narrow, by our tests."], "caution": "Some of these results are doubtful; see the notes after them.", "structure": {"cell": {"a": 10.89, "b": 6.868, "c": 10.528, "beta": 111.58}, "sites": [["Lu", "4g", 0.073, 0.1617, 0.4266], ["Lu", "4g", 0.3304, 0.4053, 0.6946], ["Lu", "4g", 0.4515, 0.2533, 0.0256], ["Ge", "4g", 0.117, 0.3613, 0.8967], ["Ge", "4g", 0.2764, 0.0761, 0.229], ["O", "2e", 0, 0.5296, 0.25], ["O", "4g", 0.0549, 0.1558, 0.9488], ["O", "4g", 0.1286, 0.1426, 0.2482], ["O", "4g", 0.1461, 0.4477, 0.5128], ["O", "4g", 0.2573, 0.1122, 0.6119], ["O", "4g", 0.2597, 0.3239, 0.8623], ["O", "4g", 0.344, 0.2764, 0.1722], ["O", "4g", 0.4005, 0.0222, 0.3872], ["O", "4g", 0.4855, 0.4229, 0.6126]], "relaxed_in": "r²SCAN", "starting_structure": "a measured one from the Crystallography Open Database"}, "values": {"formation_energy_with_its_atom_put_in_its_element_eV": 13.87, "the_same_with_no_atom_moved_eV": 16.16, "element_as": "hcp Lu (space group P6_3/mmc, ferromagnetic in r²SCAN, unlike the real metal; the moments lower that metal by about 25 meV per Lu atom)", "change_of_net_moment_muB": 1.0}, "ground_state": {"method": "r²SCAN", "program": "dft", "energy_above_hull_meV_per_atom": 14, "magnetic_order": "none"}, "notes_on_the_results": {"notes": ["Of the sites that DFT relaxed, the cheapest is Lu3.", "Relaxing moves the nearest atoms: 6 O by 0.10 to 0.54 Å outwards. That counts only the distance from the site, and the whole move is up to 1.25 Å. The distances that shorten by 0.4 Å or more, to under 3.6 Å, are 1 Lu–O from 3.15 to 2.42 Å, 1 Lu–O from 3.61 to 2.43 Å, 1 Ge–Lu from 3.56 to 3.07 Å, 1 O–O from 2.72 to 1.33 Å, 1 Lu–O from 4.54 to 3.55 Å, 1 Lu–O from 4.26 to 3.59 Å and 4 more, which may include new bonds. One further Lu atom moves by 0.9 Å.", "The crystal's gap in r²SCAN is 4.14 eV, and the vacancy leaves 2.0 electrons in it, about 0.3 eV above the valence band, and 1.0 empty states in it, about 1.1 eV above the valence band. Further filled levels lie up to about 0.2 eV above the valence band.", "Many real oxides, nitrides and halides trap a hole on one or two anions beside a cation's vacancy, and a functional without exact exchange tends to spread it. So such a vacancy's empty levels may lie much deeper in the gap, and nothing here shows that it is a shallow acceptor.", "A learned potential (PET-OMat) gave DFT its first guesses. It also pushed the atoms around this vacancy to look for other minima, and the lowest that it reached in that way led DFT to the form that counts. Such a search can miss a still lower one. 16 further starting structures for DFT, on two of the sites, had a new bond between two of the vacancy's anions, or one anion moved into the empty site. Those gave no clearly lower form. Also relaxed: Lu3 from a starting structure with an anion in the empty site, 0.27 eV higher (its largest move is O's 1.46 Å and its shortest new contact is O–O at 1.34 Å); Lu2 from a pushed guess, 0.56 eV higher (its largest move is O's 1.46 Å, its shortest new contact is O–O at 1.34 Å and its highest filled level lies about 0.4 eV above the valence band); Lu3 from a starting structure with bonded anions, 0.56 eV higher (its largest move is O's 1.97 Å, its shortest new contact is O–O at 1.34 Å and its highest filled level lies about 0.5 eV above the valence band); Lu2 from its first guess, 0.71 eV higher; Lu3 from its first guess, 0.73 eV higher; Lu3 from a starting structure with bonded anions, 0.84 eV higher; Lu3 from a starting structure with an anion in the empty site, 0.91 eV higher; Lu2 from a starting structure with bonded anions, 1.22 eV higher; Lu3 from a starting structure with an anion in the empty site, 1.31 eV higher; Lu2 from a starting structure with an anion in the empty site, 1.39 eV higher; Lu2 from a starting structure with bonded anions, 1.80 eV higher; Lu3 from a starting structure with bonded anions, 1.85 eV higher; and 1 more."]}, "run_times": {"this_property": ["The learned potential PET-OMat, relaxations of a supercell with a vacancy (107 atoms, 3 defect positions): 5.5 min on 16 vCPUs (AMD EPYC).", "r²SCAN relaxation in a fixed cell, 49 runs (4 k-points): from 53 s (107 atoms, 7 steps) to 7.8 min (107 atoms, spin-polarised, 17 steps) on 16 vCPUs (AMD EPYC), summing to 2.1 h.", "r²SCAN single point, 54 runs: from 19 s (54 atoms, 32 k-points) to 2.1 min (107 atoms, 16 k-points, spin-polarised) on 16 vCPUs (AMD EPYC), summing to 64 min.", "r²SCAN single point (54 atoms, 8 k-points): 34 s on 4 vCPUs (AMD EPYC).", "Together these used 52 vCPU-hours.", "Its runs, timed or not, include those on the perfect crystal, but not any shared ones behind its element's energy."]}}